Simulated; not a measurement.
{"formula": "Mg2SnO4", "space_group": "Imma", "property": "point defect", "of": {"defect": "Li on Mg's site", "site": ["Mg", "4e", 0, 0.25, 0.6371]}, "method": {"name": "r²SCAN supercell at one k-point, searched from several starting structures in PBEsol, corrected for its size, and set against HSE06's band edges", "program": "VASP 6.6.1, with our DFT code for the band edges and the permittivity, and pydefect 0.10.1 for the correction", "known_error": "Twenty-four acceptors' levels were 0.26 eV from measured ones on average, and mostly too deep, and localised holes were up to 0.8 eV too deep; formation energies were 0.5 eV off for Schottky and Frenkel pairs, nearly all in halides, and a like calculation of neutral oxygen vacancies was 0.8 eV off."}, "notes": ["The remaining notes are on the crystal's structure and ground state.", "The gap in r²SCAN is typically 20 to 30% too narrow, by our tests."], "caution": "Some of these results are doubtful; see the notes after them.", "values": {"host_band_gap_eV": 4.48, "stable_charges": [0, -1], "further_charges_may_be_stable": true, "transition_levels": [{"charges": "0/-1", "above_valence_band_eV": 1.64, "below_conduction_band_eV": 2.84, "kind": "hole localised at the defect"}], "formation_energy_with_fermi_level_at_valence_band_top_eV": {"+1": 2.32, "0": 1.68, "-1": 3.32}, "formation_energy_with_fermi_level_in_mid_gap_eV": 1.08, "growth_for_these_energies": {"favours_the_defect": "most", "chemical_potentials_from_elements_at_0_K_eV": {"Li": -2.83, "Mg": -4.85}, "in_equilibrium_with": ["O₂ gas at 1000 K and 1 bar", "solid Li₂SnO₃"]}, "unpaired_electrons": {"0": 1, "-1": 0}, "capture_of_a_carrier": {"charge_before": 0, "captures": "electron", "zero_phonon_line_eV": 2.84, "relaxation_energy_eV": 1.25, "mean_phonon_energy_meV": 59, "huang_rhys_factor": 21.1, "classical_barrier_to_nonradiative_capture_eV": 0.5, "emission_peak_if_radiative_eV": 1.58, "emission_width_at_300_K_eV": 0.71}}, "structure": {"cell": {"a": 6.046, "b": 6.216, "c": 8.596}, "sites": [["Mg", "4c", 0.25, 0.25, 0.25], ["Mg", "4e", 0, 0.25, 0.6371], ["Sn", "4a", 0, 0, 0], ["O", "8h", 0, 0.0181, 0.2357], ["O", "8i", 0.2334, 0.25, 0.0037]], "relaxed_in": "r²SCAN", "starting_structure": "a calculated one from the Materials Project"}, "ground_state": {"method": "r²SCAN", "program": "our DFT code", "energy_above_hull_meV_per_atom": 10, "magnetic_order": "none"}, "notes_on_the_results": {"notes": ["Charges from +3 to −1 were calculated, in a supercell of 84 atoms whose images lie 10.5 Å apart. There, at one mean-value k-point, away from Γ, VASP relaxed 16 defect structures with PBEsol, and then, with r²SCAN, the best at each charge that the defect held. A relaxation stops, often at its first step in the second functional, once it is predicted to gain under 4 meV more in the first or 8 meV in the second, and that gain is counted. One that runs out of steps may have up to 50 meV left. The size correction (after Kumagai and Oba) uses a static permittivity of 7.5 to 8.8 by axis. Of two sites it is on the one that is lowest at a charge of −1, by 0.23 eV in PBEsol. Its other charges were started only there, and on another site its levels may differ.", "Aligned by the mean electrostatic potential, HSE06's valence-band top lies 0.81 eV below r²SCAN's, and its conduction-band bottom 0.20 eV above r²SCAN's, whose gap is 3.47 eV with the supercell's settings. These values leave out spin–orbit coupling, which hardly changes the ground state's gap. Unless it is said below, a deep level stays put while those edges move, so its depth changes by that edge's shift.", "At the level (0/−1) the hole is localised on a single O (one with 1 Li, 2 Mg and 1 Sn neighbours). Its energy is taken from the orbital that it empties, in the distorted cell with that orbital filled, since r²SCAN would spread it out, and moves with the valence-band top from r²SCAN to HSE06. It isn't known whether the defect can turn positive, since no starting structure put a second hole into the first one's distortion.", "At a charge of −1, it has 4 O at 2.03 to 2.08 Å, where Mg had 4 O at 2.00 Å. At a charge of 0 the defect has the localised hole. 80% of its orbital is on one O. The O's bond to Sn, of 2.00 Å, lengthens by 0.11 Å, its bond to Li, of 2.03 Å, lengthens by 0.09 Å, and its 2 bonds to Mg, of 2.05 Å, lengthen by 0.19 Å.", "At a charge of +1 it or the atoms near it can rearrange, but the best such structure that was found misses being stable by 0.65 eV where it comes nearest: it has 4 O at 1.92 to 2.11 Å, where Mg had 4 O at 2.00 Å, and lies 0.3 Å off the site, and one O atom has moved 0.9 Å off its site, and two O have formed a bond of 1.56 Å.", "At a charge of 0 the defect can capture an electron from the conduction-band bottom, which frees 2.84 eV. The atoms then move, by 1.9 amu^½ Å in mass-weighted distance, and give 1.25 eV to phonons, so the emission peaks at 1.58 eV. Of that relaxation, 0.37 eV is the correction for the cell's size, mostly for the ions' polarisation beyond it. The motion and its forces are only those within the cell. By the forces that set off that motion, the phonons' mean energy is 59 meV, and so the Huang–Rhys factor is 21. That makes the band 0.64 eV wide at half its height in the cold, and 0.71 eV at 300 K. The two states' parabolas cross 0.50 eV up, which is the classical barrier to capture without light. Any error in HSE06's gap passes into these energies. Stiff modes rule the phonons' mean energy, so the Huang–Rhys factor is a lower bound. In our tests in GaN, this method's emission peaks were 0.15 to 0.9 eV too low.", "By this method a hole also traps itself in the perfect crystal, by 0.81 eV, so no more than the rest of its depth binds it to the defect.", "O₂ is taken as no richer than at 1000 K and 1 bar, and all else is at 0 K. With the Fermi level less than 1.16 eV below the conduction-band bottom its energy is below zero, so it would form until it had pushed the Fermi level back.", "Only the nearest neighbours are listed, so longer bonds may be left out. HSE06 often makes so wide a gap too narrow, by a few tenths of an eV or, in the widest, by over 2 eV, so levels may lie further from one edge or both than is given, and one just inside the true gap may be missed. The edges' error also passes into the formation energies of charged states, and of those with a shallow or localised carrier.", "The remaining notes are on the crystal's structure and ground state.", "The crystal lies 10 meV per atom above another structure of this formula, one from Alexandria in space group P4_122."]}, "run_times": {"this_property": ["Our DFT code, r²SCAN single point (14 atoms, 4×4×4 k-mesh): 9 s on 4 vCPUs (AMD EPYC).", "Our DFT code, HSE06 single point with band energies (14 atoms, 3×3×3 k-mesh, bands at 1 k-point): 14 s on 16 vCPUs (AMD EPYC).", "Our DFT code, r²SCAN single point with band energies (14 atoms, 5×5×5 k-mesh, bands at 4 k-points): 11 s on 4 vCPUs (AMD EPYC).", "Our DFT code, r²SCAN DFPT Γ-point phonons, permittivity and Born charges with their ground state (14 atoms, 4×4×4 k-mesh, further k-points of its own for the field's response): 23 s on 16 vCPUs (AMD EPYC).", "pydefect, finite-size charge corrections, 21 runs: 3 to 5 s each on 4 vCPUs (AMD EPYC), summing to 74 s.", "Its runs, timed or not, include those on the perfect crystal, and any on an element, but not those behind its hull of competing phases."]}}